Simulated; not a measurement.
{"formula": "Cr2(CN2)3", "space_group": "R-3c", "property": "surface energy and band edges", "of": {"face": "(0 1 -1 2)", "termination": "N, with C at 0.47 Å beneath it as cut"}, "method": {"name": "r²SCAN on a slab, with HSE06 for the band edges that are marked so", "program": "dft", "known_error": "Magnets with a gap are untested, and on ten faces of other crystals ionisation energies were on average 0.8 eV too low in r²SCAN and 0.4 eV off in HSE06, and up to 1.7 and 1.1 too low."}, "notes": ["The slab was started in the crystal's magnetic order, and no other was tried at the face.", "The band edges are the crystal's own, and leave out the face's states in the gap.", "The moments are sizes, for each element's outermost atoms, however deep those lie. Each is within a sphere whose radius is about 0.4 of its atom's shortest bond, so a change in that bond at the face changes the value by that alone.", "The cut breaks 7.4 Cr–N (2.03 Å) bonds per nm², for the two new faces together.", "The slab's atoms weren't shaken in DFT, so any distortion that orders the orbitals at the face may have been missed. In our tests with a U on six faces whose ions have a choice of orbitals, shaking lowered two surface energies, by 12 and 23%.", "The slab is bare and stoichiometric. A learned potential (PET-OMat) chose its cut and starting positions, from which r²SCAN relaxed it, with its middle held. A reconstruction may have been missed.", "The remaining notes are on the crystal's structure and ground state.", "r²SCAN can choose the wrong magnetic order, or give one to a crystal that really has none."], "caution": "The crystal's structure or ground state is in some doubt; see the notes after the results.", "structure": {"cell": {"a": 5.497, "c": 27.957}, "sites": [["Cr", "12c", 0, 0, 0.1652], ["C", "18e", 0.3165, 0, 0.25], ["N", "36f", 0.0018, 0.3811, 0.5405]], "relaxed_in": "r²SCAN", "starting_structure": "a calculated one from the Materials Project", "slab": {"atoms": 110, "thickness_A": 22.5, "surface_cell": {"a": 5.5, "b": 9.84, "gamma": 90.0}}}, "values": {"surface_energy_J_per_m2": 0.72, "ionisation_energy_eV": 6.22, "electron_affinity_eV": 4.37, "ionisation_energy_hse06_eV": 7.01, "electron_affinity_hse06_eV": 4.01, "gap_at_face_eV": 1.14, "filled_surface_states_above_valence_top_eV": 0.31, "empty_surface_states_below_conduction_bottom_eV": 0.4, "tensile_surface_stress_averaged_over_directions_N_per_m": -0.2, "outer_atoms_move_out_from_slab_middle_A": {"N": -0.15}, "moment_within_spheres_of_topmost_atoms_μB": {"Cr": 2.44}, "their_moment_within_spheres_in_the_crystal_μB": {"Cr": 2.48}}, "ground_state": {"method": "r²SCAN", "program": "dft", "energy_above_hull_meV_per_atom": 51, "magnetic_order": "ferromagnetic"}, "notes_on_the_results": {"notes": ["The remaining notes are on the crystal's structure and ground state.", "Without a U, the gap in r²SCAN of a compound with moments on an open d shell can be several times too narrow."]}, "run_times": {"this_property": ["The learned potential PET-OMat, first guess at the structure, which DFT may not use (22 atoms): 9 s on 4 vCPUs (Intel Xeon).", "The learned potential PET-OMat, screening and relaxations of candidate slabs, 4 runs: from 2.4 min (at most 96 atoms, 1 face) to 8.0 min (at most 96 atoms, 9 faces) on 16 vCPUs, summing to 18 min.", "r²SCAN relaxation in a fixed cell, 6 runs (spin-polarised, cell with vacuum): from 34 s (66 atoms, 6 k-points, 6 steps) to 2.7 min (132 atoms, 9 k-points, 5 steps) on 16 vCPUs (AMD EPYC), summing to 8.4 min.", "r²SCAN single point, 8 runs (spin-polarised, cell with vacuum): from 25 s (66 atoms, 6 k-points) to 2.2 min (110 atoms, 18 k-points) on 16 vCPUs (AMD EPYC), summing to 7.9 min.", "r²SCAN single point, 4 runs (spin-polarised): from 18 s (22 atoms, 72 k-points) to 3.8 min (88 atoms, 9 k-points, cell with vacuum) on 4 vCPUs, summing to 5.1 min.", "r²SCAN single point with band energies, 3 runs (spin-polarised, cell with vacuum): from 2.4 min (110 atoms, 12 k-points, bands at 18 k-points) to 3.4 min (132 atoms, 9 k-points, bands at 14 k-points) on 16 vCPUs (AMD EPYC), summing to 8.8 min.", "r²SCAN single point with band energies (22 atoms, 32 k-points, bands at 1 k-point, spin-polarised): 12 s on 4 vCPUs (AMD EPYC).", "HSE06 single point with band energies (22 atoms, 32 k-points, bands at 2 k-points, spin-polarised): 59 s on 16 vCPUs (AMD EPYC).", "HSE06 single point, 2 runs (66 atoms, 6 k-points, spin-polarised, cell with vacuum): 45 to 48 min each on 16 vCPUs (AMD EPYC).", "HSE06 single point (88 atoms, 4 k-points, spin-polarised, cell with vacuum): 84 min on 32 vCPUs (AMD EPYC).", "Together these used 82 vCPU-hours.", "These runs were for 3 cuts of its faces together."]}}